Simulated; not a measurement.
{"formula": "LiInMo3O8", "space_group": "P3m1", "property": "point defect", "of": {"defect": "Li on In's site"}, "method": {"name": "DD-RSH-CAM supercell at one k-point, with the atoms held where r²SCAN left them after a search in PBEsol, and corrected for its size", "program": "VASP 6.6.1, with our DFT code for the band gap and the permittivities, and pydefect 0.10.1 for the correction"}, "notes": ["Charges from 0 to −2 were calculated, in a supercell of 78 atoms whose images lie 9.9 Å apart. There, at one mean-value k-point, away from Γ, VASP relaxed eight defect structures with PBEsol, and then, with r²SCAN, the best at each charge that the defect held. A relaxation stops, often at its first step in the second functional, once it is predicted to gain under 4 meV more in the first or 8 meV in the second, and that gain is counted. One that runs out of steps may have up to 50 meV left. The size correction (after Kumagai and Oba) uses a static permittivity of 8.5 to 16.1 by axis.", "Only the nearest neighbours are listed, so longer bonds may be left out.", "The remaining notes are on the crystal's structure and ground state.", "The gap in r²SCAN is typically 20 to 30% too narrow, by our tests."], "caution": "Some of these results are doubtful; see the notes after them.", "values": {"host_band_gap_eV": 3.14, "stable_charges": [0, -1, -2], "further_charges_may_be_stable": true, "transition_levels": [{"charges": "0/-1", "above_valence_band_eV": null, "below_conduction_band_eV": null}, {"charges": "-1/-2", "above_valence_band_eV": 1.24, "below_conduction_band_eV": 1.9}]}, "structure": {"cell": {"a": 5.737, "c": 5.02}, "sites": [["Li", "1a", 0, 0, 0], ["In", "1b", "1/3", "2/3", 0.0331], ["Mo", "3d", 0.813, 0.187, 0.555], ["O", "1a", 0, 0, 0.3604], ["O", "1c", "2/3", "1/3", 0.8352], ["O", "3d", 0.1587, 0.8413, 0.7795], ["O", "3d", 0.5007, 0.4993, 0.3174]], "relaxed_in": "r²SCAN", "starting_structure": "a calculated one from the Materials Project"}, "ground_state": {"method": "r²SCAN", "program": "our DFT code", "energy_above_hull_meV_per_atom": 0, "magnetic_order": "none"}, "notes_on_the_results": {"notes": ["VASP then ran DD-RSH-CAM on two of the defect's structures and on the perfect cell, with the atoms held. Those are the states that were stable in r²SCAN or might become so, and the hybrid hasn't tested any other charge. The valence-band top is the perfect cell's highest level, moved by r²SCAN's step from its k-point to the true top, and the gap of 3.1 eV is DD-RSH-CAM's by our DFT code. DD-RSH-CAM's share of exact exchange falls from 100% at short range to 16% at long range, which is the inverse of the crystal's electronic permittivity, and is half way between at 0.3 Å. Where a band edge is made of d levels whose shell isn't full, DD-RSH-CAM's gap can be far too wide: by 1 to 3 eV in the monoxides from MnO to NiO (Liu et al., 2020, J. Phys.: Condens. Matter 32, 015502). In our tests it is 0.7 eV too wide in TiO₂, whose shell is empty, and in LiCoO₂, whose cobalt has no moment, it is 6.5 eV where HSE06 gives 4.2.", "As the Fermi level rises through the gap, the defect's charge goes from 0 to −1, then −2. (0/−1) isn't settled: at a charge of 0, a further hole may well be held like the one before it, but this method can't show by how much. (−1/−2) lies 1.24 eV above the valence-band top and 1.90 eV below the conduction-band bottom. It isn't known whether the defect can turn positive.", "Counting from the valence-band top, the study from r²SCAN's energies, in HSE06's gap of 2.7 eV, has (0/−1) not settled; (−1/−2) at 1.00 eV. That puts (−1/−2) 1.68 eV below HSE06's conduction-band bottom. That study's energy at a charge of −1 isn't plain r²SCAN's, whose self-interaction tends to spread a carrier. The trapped hole's energy is taken from its orbital, as calculated in the same structure without that carrier.", "At a charge of −2, it has 6 O at 2.18 to 2.22 Å, where In had 6 O at 2.15 to 2.19 Å. At a charge of −1, with one unpaired electron and 77% of the atoms' spin on two Mo, it has 6 O at 2.07 to 2.33 Å, where In had 6 O at 2.15 to 2.19 Å.", "At a charge of −1, DD-RSH-CAM leaves a force of 0.8 eV/Å, net of any in the perfect cell, on an atom, so that state might gain up to some tenths of an eV by relaxing. With self-interaction taken out, the study in r²SCAN traps a hole 1.00 eV from the valence-band top, at a charge of −1. Methods can differ by half an eV or more on such a carrier, even on one structure."], "on_the_method": {"known_error": "This sort of defect wasn't checked systematically, but donors' levels deeper than 0.1 eV were 0.4 eV from measured ones on average, and anion vacancies' 0.2 eV."}}, "run_times": {"this_property": ["Our DFT code, r²SCAN DFPT permittivity and Born charges with their ground state (13 atoms, 150 k-points, further k-points of its own for the field's response): 9 s on 16 vCPUs (Intel Xeon).", "Our DFT code, RPA@r²SCAN dielectric matrix at one q-point with its ground state (13 atoms, 9 k-points, 1,284 empty bands, 150 eV screening cutoff): 50 s on 16 vCPUs (Intel Xeon).", "Our DFT code, DD-RSH-CAM single point (13 atoms, 80 k-points): 41 s on 16 vCPUs (Intel Xeon).", "Our DFT code, DD-RSH-CAM's screened stand-in single point with band energies (13 atoms, 80 k-points, bands at 2 k-points): 89 s on 16 vCPUs (Intel Xeon).", "Our DFT code, r²SCAN single point (13 atoms, 80 k-points): 7 s on 4 vCPUs (Intel Xeon).", "Our DFT code, HSE06 single point with band energies (13 atoms, 80 k-points, bands at 2 k-points): 38 s on 16 vCPUs (Intel Xeon).", "Our DFT code, r²SCAN single point with band energies (13 atoms, 150 k-points, bands at 4 k-points): 11 s on 4 vCPUs (Intel Xeon).", "Our DFT code, r²SCAN DFPT Γ-point phonons, permittivity and Born charges with their ground state (13 atoms, 150 k-points, further k-points of its own for the field's response): 49 s on 16 vCPUs (Intel Xeon).", "pydefect, finite-size charge corrections, 12 runs: 2 to 4 s each on 4 vCPUs (AMD EPYC), summing to 30 s.", "Its runs, timed or not, include those on the perfect crystal, and the semilocal search for the defect's structures."]}}